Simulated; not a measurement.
{"formula": "PbCdZnO4", "space_group": "Imma", "property": "relaxed structure and formation energy", "method": {"name": "r²SCAN", "program": "dft", "known_error": "On oxides and halides in our tests, it missed measured formation enthalpies by 0.07 eV per atom and volumes by 1% on average. Its competing phases and elements may have used any of our builds. Put on one zero, their energies agreed within 0.13 meV per atom in nine of ten, but about one magnetic run in fifty ended in another state."}, "notes": ["A learned potential took the relaxation's first steps, and DFT finished it. No distortion of lower symmetry was looked for, except any that an order of spins or orbitals brings, so the crystal may be unstable against one.", "The values with spin–orbit coupling rest on a further run, with no atom moved. All the others leave it out. In our tests on four compounds of Pb, formation energies lay 0.12 eV per atom below measured enthalpies on average without the coupling, and 0.03 below with it.", "The hull is built from a list of measured and predicted phases of these elements, in the same method. Most of those were relaxed by a learned potential and then loosely by DFT, which in a few left the potential's cell as it was.", "Without spin–orbit coupling, which lowers free atoms of Tl, Pb, Bi and Po, the cohesive energy is too high.", "A label such as O1 counts that element's sites, in the structure's order.", "The formation energy is relative to fcc Pb, hcp Cd, hcp Zn and O₂ molecules.", "Our list of phases has no other structure of this formula, so none was compared.", "The gap of an oxide of Zn, Cd, In or tetravalent Sn in r²SCAN is often half the real one."], "caution": "Some of these results are doubtful; see the notes after them.", "values": {"formation_energy_eV_per_atom": -1.212, "energy_above_hull_meV_per_atom": 58, "cohesive_energy_eV_per_atom": 3.6, "band_gap_eV": 0.22, "gap_is_direct": true, "least_direct_gap_eV": 0.22, "density_g_per_cm3": 7.91, "volume_Å3_per_atom": 13.47, "magnetic_order": "none", "formation_energy_with_spin_orbit_eV_per_atom": -1.176, "band_gap_with_spin_orbit_eV": 0.24, "least_direct_gap_with_spin_orbit_eV": 0.24, "dimensions_of_bonding": 3, "is_polar": false, "nearest_neighbours_Å": {"Zn–O": 1.99, "Pb–O": 2.14, "Cd–O": 2.28}, "neighbours": {"Pb": "6 O (2 at 2.14 and 4 at 2.24 Å) [PbO₆ octahedron, angles 85 to 95°]", "Cd": "6 O (4 at 2.28 and 2 at 2.31 Å) [CdO₆ octahedron, angles 86 to 94°]", "Zn": "4 O (2 at 1.99 and 2 at 2.05 Å) [ZnO₄ tetrahedron, angles 105 to 112°]", "O1": "1 Zn at 1.99 Å, 1 Pb at 2.14 Å and 2 Cd at 2.28 Å", "O2": "1 Zn at 2.05 Å, 2 Pb at 2.24 Å and 1 Cd at 2.31 Å"}, "shortest_distances_of_other_pairs_Å": {"Cd–Cd": 3.14, "Pb–Cd": 3.22, "Pb–Pb": 3.31, "Pb–Zn": 3.64, "Zn–Zn": 3.7, "Cd–Zn": 3.79}, "lowest_mixture_of_other_formulas": [{"formula": "PbCdO3", "space_group": "R-3", "share_of_atoms": 0.714, "formation_energy_eV_per_atom": -1.124, "structure_is_by_analogy": true}, {"formula": "ZnO", "space_group": "P6_3mc", "share_of_atoms": 0.286, "formation_energy_eV_per_atom": -1.636, "structure_is_from": "the Materials Project"}], "energy_above_that_mixture_meV_per_atom": 58}, "structure": {"cell": {"a": 6.284, "b": 6.617, "c": 9.07}, "sites": [["Pb", "4a", 0, 0, 0], ["Cd", "4c", 0.25, 0.25, 0.25], ["Zn", "4e", 0, 0.25, 0.642], ["O", "8h", 0, 0, 0.236], ["O", "8i", 0.2405, 0.25, 0.995]], "relaxed_in": "r²SCAN", "before_relaxation": {"source": "a calculated one from the Alexandria database", "space_group": "Imma", "cell": {"a": 6.387, "b": 6.707, "c": 9.236}, "sites": [["Pb", "4a", 0, 0, 0], ["Cd", "4c", 0.25, 0.25, 0.25], ["Zn", "4e", 0, 0.25, 0.6422], ["O", "8h", 0, 0.0009, 0.2363], ["O", "8i", 0.2403, 0.25, 0.9951]]}}, "notes_on_the_results": {"notes": ["With a gap as narrow as this crystal's, r²SCAN can put the wrong valley lowest, as it does in Ge.", "Through its 6 O, Pb shares edges with 2 Pb and 4 Cd, and corners with 6 Zn. Through its 6 O, Cd shares edges with 4 Pb and 2 Cd, and corners with 6 Zn. Through its 4 O, Zn shares corners with 6 Pb and 6 Cd.", "No moments survive from a start with parallel spins.", "The band gap is direct, at Γ.", "Spin–orbit coupling changes the gap by at most a third, and on average narrows the direct gaps by under a third of the least one, so the bands are taken not to be inverted by it."]}, "run_times": {"relaxation_and_ground_state": ["The learned potential PET-MAD, first guess at the structure, which DFT may not use (14 atoms): 10 s on 4 vCPUs (Intel Xeon).", "r²SCAN single point, 6 runs (14 atoms): from 10 s (4×4×4 k-mesh, light settings) to 38 s (48 k-points, spin-polarised) on 4 vCPUs (Intel Xeon), summing to 2.5 min.", "r²SCAN relaxation (14 atoms, 5×5×5 k-mesh, 6 steps): 19 s on 16 vCPUs (Intel Xeon).", "r²SCAN single point with band energies (14 atoms, 5×5×5 k-mesh, bands at 102 k-points): 6 s on 16 vCPUs (AMD EPYC).", "r²SCAN single point with band energies (14 atoms, 5×5×5 k-mesh, bands at 4 k-points): 34 s on 4 vCPUs (Intel Xeon).", "r²SCAN+SOC single point with band energies, 2 runs (14 atoms, 4×4×4 k-mesh): 13 s (bands at 10 k-points) and 14 s (with a search for the band edges over many further k-points) on 16 vCPUs (Intel Xeon).", "Together these used 27 vCPU-minutes."]}}